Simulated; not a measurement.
{"formula": "Ca3Si8P14", "space_group": "P2_1/c", "property": "point defect", "of": {"defect": "As on P's site", "site": ["P", "4e", 0.4088, 0.1031, 0.2876]}, "method": {"name": "r²SCAN supercell at one k-point, searched from several starting structures in PBEsol, corrected for its size, and set against HSE06's band edges", "program": "VASP 6.6.1, with our DFT code for the band edges and the permittivity, and pydefect 0.10.1 for the correction", "known_error": "This sort of defect wasn't checked systematically, but donors' levels deeper than 0.1 eV were 0.4 eV from measured ones on average, and anion vacancies' 0.6 eV; formation energies were 0.5 eV off for Schottky and Frenkel pairs, nearly all in halides, and a like calculation of neutral oxygen vacancies was 0.8 eV off."}, "notes": ["An electron that might trap itself beside it wasn't sought. Only the nearest neighbours are listed, so longer bonds may be left out.", "The remaining notes are on the crystal's structure and ground state.", "The gap in r²SCAN is typically 20 to 30% too narrow, by our tests."], "structure": {"cell": {"a": 12.176, "b": 13.566, "c": 6.248, "beta": 90.85}, "sites": [["Ca", "2a", 0, 0, 0], ["Ca", "4e", 0.3322, 0.1542, 0.8254], ["Si", "4e", 0.0834, 0.1872, 0.4632], ["Si", "4e", 0.111, 0.6859, 0.0417], ["Si", "4e", 0.3476, 0.5467, 0.8833], ["Si", "4e", 0.3499, 0.6879, 0.3829], ["P", "4e", 0.141, 0.0537, 0.6422], ["P", "4e", 0.1458, 0.1786, 0.129], ["P", "4e", 0.1628, 0.5471, 0.8732], ["P", "4e", 0.167, 0.6736, 0.3871], ["P", "4e", 0.4088, 0.1031, 0.2876], ["P", "4e", 0.4174, 0.5535, 0.2241], ["P", "4e", 0.4244, 0.6795, 0.7165]], "relaxed_in": "r²SCAN", "starting_structure": "a calculated one from the Materials Project"}, "values": {"host_band_gap_eV": 1.53, "stable_charges": [0], "transition_levels": [], "formation_energy_with_fermi_level_at_valence_band_top_eV": {"0": -0.08}, "formation_energy_with_fermi_level_in_mid_gap_eV": -0.08, "growth_for_these_energies": {"favours_the_defect": "most", "chemical_potentials_from_elements_at_0_K_eV": {"As": -0.07, "P": -0.17}, "in_equilibrium_with": ["solid SiP from the Materials Project", "solid Ca₃Si₂P₄ from the Materials Project", "solid SiAs₂ from the Materials Project"]}}, "ground_state": {"method": "r²SCAN", "program": "our DFT code", "energy_above_hull_meV_per_atom": 0, "magnetic_order": "none"}, "notes_on_the_results": {"notes": ["Charges from +2 to −2 were calculated, in a supercell of 100 atoms whose images lie 12.5 Å apart. There, at one mean-value k-point, away from Γ, VASP relaxed 15 defect structures with PBEsol, and then, with r²SCAN, the best at each charge that the defect held. A relaxation stops, often at its first step in the second functional, once it is predicted to gain under 4 meV more in the first or 8 meV in the second, and that gain is counted. One that runs out of steps may have up to 50 meV left. The size correction (after Kumagai and Oba) uses a static permittivity of 13.0 to 14.6 by axis. Of three sites it is on the one that is lowest at a charge of 0, by 0.26 and 0.31 eV in PBEsol. Its other charges were started only there, and on another site its levels may differ. Of the seven sites that P has, only three were calculated.", "Aligned by the mean electrostatic potential, HSE06's valence-band top lies 0.27 eV below r²SCAN's, and its conduction-band bottom 0.12 eV above r²SCAN's, whose gap is 1.13 eV with the supercell's settings. Unless it is said below, a deep level stays put while those edges move, so its depth changes by that edge's shift.", "The defect is neutral at every Fermi level, with no level in the gap.", "At a charge of 0, it has 1 P at 2.35 Å and 1 Si at 2.36 Å, where P had 1 P at 2.22 Å and 1 Si at 2.25 Å.", "When neutral it costs about nothing, so it mixes freely with the host."]}, "run_times": {"this_property": ["Our DFT code, r²SCAN single point (50 atoms, 12 k-points): 9 s on 16 vCPUs (AMD EPYC).", "Our DFT code, HSE06 single point with band energies (50 atoms, 6 k-points, bands at 4 k-points): 3.7 min on 32 vCPUs (AMD EPYC).", "Our DFT code, r²SCAN single point with band energies (50 atoms, 45 k-points, bands at 4 k-points): 20 s on 16 vCPUs (AMD EPYC).", "Our DFT code, r²SCAN DFPT Γ-point phonons, permittivity and Born charges with their ground state (50 atoms, 20 k-points, further k-points of its own for the field's response): 7.1 min on 16 vCPUs (AMD EPYC).", "pydefect, finite-size charge corrections, 12 runs: 2 to 3 s each on 4 vCPUs, summing to 25 s.", "Its runs, timed or not, include those on the perfect crystal, and any on an element, but not those behind its hull of competing phases."]}}